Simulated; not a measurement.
{"formula": "MnSnSe3", "space_group": "P2_1/m", "property": "electric field gradients and quadrupole couplings", "method": {"name": "r²SCAN+rVV10", "program": "dft", "known_error": "In our tests on 74 crystals, none a known magnet or with a U, 83 quadrupole couplings lay typically 10% from the measured ones, but small ones can be far off, and in four salts with nearly degenerate d orbitals Fe's Mössbauer splittings were mostly 1.6 to 3 times too large."}, "notes": ["The gradients are for atoms at rest. Vzz is the tensor's principal value of largest size. A coupling is the size of eQVzz/h, for the isotope's tabulated quadrupole moment Q (Stone, IAEA, INDC(NDS)-0833, 2021). A site's number counts its element's sites in the structure's order.", "Spin–orbit coupling is left out, which can move the gradients at and beside Sn. In our tests it moved some heavy elements' by next to nothing, and Bi's in Bi₂Se₃ by over half.", "The gradients are those of the magnetic state, whose order, uneven filling of the orbitals or slight distortion can give a site a gradient or an asymmetry that the structure's symmetry forbids. Where it makes a site's atoms differ, the largest is given. An NQR line leaves out the hyperfine field of that order, which would split it.", "The remaining notes are on the crystal's structure and ground state.", "Without a U, r²SCAN+rVV10 can turn an insulating sulfide or selenide with moments into a metal, as r²SCAN did GaV₄S₈ in our tests, though most such metals had no gap in HSE06 either.", "r²SCAN+rVV10 can give a metal moments that are too large, or that the real one lacks, and can choose the wrong order."], "caution": "Some of these results are doubtful; see the notes after them.", "values": {"sites": {"Mn": {"Vzz_1e21_V_per_m2": -0.94, "asymmetry": 0.36, "Vzz_axis": "along b", "isotope": "55Mn", "quadrupole_coupling_size_MHz": 7.52, "highest_NQR_line_MHz": 2.2}, "Sn": {"Vzz_1e21_V_per_m2": -3.58, "asymmetry": 0.89}, "Se1": {"Vzz_1e21_V_per_m2": 17.3, "asymmetry": 0.62}, "Se2": {"Vzz_1e21_V_per_m2": -17.1, "asymmetry": 0.05}, "Se3": {"Vzz_1e21_V_per_m2": -2.74, "asymmetry": 0.75}}}, "structure": {"cell": {"a": 6.655, "b": 3.821, "c": 9.356, "beta": 90.6}, "sites": [["Mn", "2e", 0.0782, 0.25, 0.3199], ["Sn", "2e", 0.4214, 0.25, 0.698], ["Se", "2e", 0.075, 0.25, 0.8261], ["Se", "2e", 0.3899, 0.25, 0.1585], ["Se", "2e", 0.7633, 0.25, 0.5048]], "relaxed_in": "r²SCAN+rVV10", "starting_structure": "a calculated one from the Alexandria database"}, "ground_state": {"method": "r²SCAN+rVV10", "program": "dft", "energy_above_hull_meV_per_atom": 52, "magnetic_order": "antiferromagnetic"}, "notes_on_the_results": {"notes": ["By Löwdin's projections, Mn's d orbitals hold 5.35 electrons, and dxy + dx²−y² − (dxz + dyz)/2 − dz² is −0.01, with z along the axis of Vzz. These counts move charge from anions to cations, so they compare only between sites with like neighbours, and to about 0.03 electron. A positive imbalance makes Vzz more positive, but uneven p orbitals, which aren't counted, often outweigh it.", "At Sn, Se1, Se2 and Se3, a coarser mesh of k-points may change the gradient by up to a quarter, or by 0.04 × 10²¹ V/m² where it is small.", "Where the asymmetry is near 1, Vzz's sign and axis say little."]}, "run_times": {"this_property": ["r²SCAN+rVV10 single point with electric field gradients, 2 runs (20 atoms, spin-polarised): 63 s (192 k-points) and 2.2 min (420 k-points) on 16 vCPUs (AMD EPYC).", "r²SCAN+rVV10 single point (20 atoms, 192 k-points, spin-polarised): 91 s on 16 vCPUs (AMD EPYC).", "Together these used 76 vCPU-minutes."]}}